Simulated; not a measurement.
{"formula": "La4CuIn", "space_group": "C2/c", "property": "optical response and colour of a metal", "method": {"name": "r²SCAN", "program": "dft", "known_error": "In our tests on 21 metals, its reflectance near 633 nm missed the measured one by 4 percentage points in the median, but by 19 to 28 in copper, TiN and AuAl₂, and in an earlier test by 38 in VN."}, "notes": ["The spectrum is that of independent particles, without local fields or spin–orbit coupling. The free electrons' damping isn't calculated, but taken as 0.1 eV. The transitions between bands are smeared by 0.1 eV, and their lifetimes, which would smooth peaks and dips, are left out.", "A reflectance is a flat surface's at normal incidence, and the colour is that of its mirror reflection in daylight. They and ε are means over polarisations. The film is free-standing and has that mean ε, and the sunlight is AM1.5G. The sphere is far smaller than the wavelength, and a value for a range is a mean over photon energy.", "r²SCAN misplaces the f levels of La, so the transitions from or to them are unreliable.", "The lowest plasmon is taken as the first energy at which ε₁ rises through zero with an ε₂ under 2, or under 5 if that zero is sharp. The strongest peak of energy loss can lie far higher. Over 8 eV ε₁ often grazes zero, so the plasmon can be many eV wide, and another zero could have counted. Its energy hasn't been tested against measurement."], "structure": {"cell": {"a": 9.018, "b": 14.723, "c": 6.085, "beta": 113.88}, "sites": [["La", "8f", 0.1168, 0.1944, 0.076], ["La", "8f", 0.2202, 0.4219, 0.3571], ["Cu", "4e", 0, 0.995, 0.25], ["In", "4e", 0, 0.6134, 0.25]], "relaxed_in": "r²SCAN", "starting_structure": "a calculated one from the Alexandria database"}, "values": {"unscreened_plasma_energy_of_free_electrons_eV": 2.27, "least_unscreened_plasma_energy_over_polarisations_eV": 1.77, "polarisation_of_plasmon_and_onset": "in the direction in which the crystal conducts best", "lowest_plasmon_eV": 11.36, "interband_onset_eV": null, "reflectance_percent": {"450 nm": 62, "550 nm": 66, "633 nm": 65, "650 nm": 65}, "permittivity_at_633_nm": {"ε1": -10, "ε2": 21}, "interband_ε2": {"0.5 eV": 90, "0.75 eV": 69, "1 eV": 53, "1.25 eV": 40, "1.5 eV": 30, "2 eV": 20, "3 eV": 7.4, "5 eV": 5.1}, "plasmonic_quality_−ε1/ε2_at_633_nm": 0.48, "colour_CIELAB": {"L*": 85, "a*": -1, "b*": 2, "C*": 3}, "sunlight_absorbed_by_an_opaque_piece_percent": 34, "daylight_through_a_10_nm_film_percent": 24, "width_of_hyperbolic_range_eV": 0.0, "absorption_of_a_small_sphere_in_water_um2_per_um3": {"400 to 700 nm": 20, "700 to 1350 nm": 4.1}, "mean_interband_ε2_from_800_to_2500_nm": 54}, "ground_state": {"method": "r²SCAN", "program": "dft", "energy_above_hull_meV_per_atom": 75, "magnetic_order": "none"}, "notes_on_the_results": {"notes": ["The free electrons' plasma energy is 2.27 eV (2.5 along b, 2.4 at 3° from c and 1.8 nearly perpendicular to the bc plane). The plasmon is given for light polarised in the direction in which the crystal conducts best. With the transitions between bands, the lowest plasmon lies at 11.36 eV, where that polarisation's ε₁ rises through zero and ε₂, with the free electrons' part, is 0.53.", "For light polarised in the direction in which the crystal conducts best, the ε₂ of the transitions between bands is already over 1 at 0.3 eV, the lowest energy that is looked at, so no onset is given. A clear window, in which it stays under 1 just above the plasmon, is looked for only where the plasmon lies under 5 eV.", "At 633 nm, depending on the polarisation, the reflectance runs from 62 to 67%, a contrast of 5 points.", "The absorption of a small sphere of it in water has no strong, clear peak between 0.5 and 5 eV, but rises to 99 μm² per μm³ by 5 eV. The sphere's plasmon needs ε₁ near −3.5 and a small ε₂.", "From 0.3 eV, the lowest energy that is looked at, to 0.99 eV, ε₁ is negative for one polarisation and positive for another. But to count as hyperbolic it has to be larger in size than ε₂ in both, and no such range is 0.05 eV wide. Within that stretch it comes nearest at 0.40 eV, where ε is −28 + 123i along b and 22 + 98i at 11° from a."]}, "run_times": {"this_property": ["r²SCAN single point with independent-particle optics (12 atoms, 175 k-points, 273 bands, k·p interpolation between the k-points): 2.6 min on 16 vCPUs (Intel Xeon)."]}}